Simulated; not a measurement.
{"formula": "CoZn3", "space_group": "I4/mmm", "property": "magnetocrystalline anisotropy and orbital moments", "method": {"name": "r²SCAN with spin–orbit coupling, in the projected form, by second variation, summed by tetrahedra", "program": "dft", "known_error": "On 20 ferromagnetic metals in our tests, given their measured structures and orders, it had the measured easy direction for 16 and the anisotropy constant within a factor of two for 10, but another order can reverse its sign. r²SCAN has no unique form for spins that can tilt. On 60 random magnets with small cells, in the DFT code but with smearing, older PAW data and coarser k-meshes, the spin–orbit part in its multicollinear form, which we trust less, differed from the projected form's by a median of 21%, and had the other sign for 6. In the projected form, second variation came within 10% of self-consistent runs for 56 of the 58 of those that had both."}, "notes": ["The anisotropy is for 0 K, and includes the dipolar energy. We haven't tested the orbital moments against measurements.", "An element's sites are numbered as they come in the structure.", "The remaining notes are on the crystal's structure and ground state.", "r²SCAN puts the magnetic metals Cr, Fe and Co too low in energy beside many of their compounds, so one that has been made can seem unstable, most of all where that element is among its competing phases.", "r²SCAN can give a metal moments that are too large, or that the real one lacks, and can choose the wrong order."], "structure": {"cell": {"a": 3.584, "c": 7.92}, "sites": [["Co", "2a", 0, 0, 0], ["Zn", "2b", 0, 0, 0.5], ["Zn", "4d", 0, 0.5, 0.25]], "relaxed_in": "r²SCAN", "starting_structure": "a calculated one from the Materials Project"}, "values": {"anisotropy_constant_MJ_per_m3": -0.4, "anisotropy_energy_meV_per_magnetic_atom": -0.13, "easy_plane_at_right_angles_to": "c", "direction_is_clear_of_the_k_point_error": true, "field_that_turns_it_out_of_the_plane_T": 4.1, "spin_magnetisation_T": 0.24, "orbital_moments_μB": {"spins along c": {"Co": 0.061}, "spins along a": {"Co": 0.058}}}, "ground_state": {"method": "r²SCAN", "program": "dft", "energy_above_hull_meV_per_atom": 34, "magnetic_order": "ferromagnetic"}, "notes_on_the_results": {"notes": ["Spin–orbit coupling is added to the collinear state by second variation. In r²SCAN the spin moments within atomic spheres are Co 1.29, Zn2 −0.04 μB.", "The spins lie in the plane at right angles to c. Along c they cost 0.127 meV per magnetic atom more, so K = −0.399 MJ/m³, to within about 0.013 from the k-points and how they are summed.", "In meV per magnetic atom, the energy along a less that along c is made of −0.131 from spin–orbit coupling in second variation with smearing, +0.008 from removing the smearing and −0.003 from the dipolar fields between the atoms (without a sample's shape). Half the change in each element's spin–orbit energy is Co −0.125, Zn −0.006. That splits what two elements cause together equally between them, and would add up to the first part if second order were exact.", "Orbital moments are means over a site's atoms, projected on orthogonalised (Löwdin) atomic orbitals, in second variation, and positive where parallel to the atom's spin.", "As a magnet it has no easy axis, and so no magnetic hardness.", "The dipolar part is summed over the spin density of the run without spin–orbit coupling. It leaves out each atom's field on itself, taking an atom to be all the points that lie nearest to it. With touching spheres as the atoms, it would be −0.004 meV per magnetic atom, in place of −0.003.", "In its projected form, r²SCAN sees the spin density only along the direction that is being tested, so a tilt of the spins away from that direction has no exchange field.", "The finest k-mesh has 6,912 points. The directions' energies are summed on it by tetrahedra, which have no smearing but converge more slowly with the k-mesh. The density, the spin and orbital moments and the elements' shares have a Gaussian smearing of 0.1 eV. The PAW data and the cutoff, of 561 eV, are the defaults of the DFT code."]}, "run_times": {"this_property": ["r²SCAN single point (4 atoms, 864 k-points, spin-polarised): 12 s on 4 vCPUs (Intel Xeon).", "NumPy and SciPy, dipolar sum over the spin density: 2 s on 4 vCPUs (Intel Xeon).", "r²SCAN single point with force-theorem magnetic anisotropy, continued from the converged state (4 atoms, 864 k-points, 6,912-point k-mesh for the non-self-consistent bands, spin-polarised): 96 s on 4 vCPUs (Intel Xeon).", "Together these used 7.3 vCPU-minutes."]}}